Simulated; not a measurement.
{"fragment": "SiH2I2", "formula": "SiH2I2", "covered_by": "I*, 10 in the cell, or 6.3 a nm²", "face": "PtSi(011)", "about": "Part of a network of reactions for the thermal atomic layer deposition of PtSi on itself. The slab was cut from the crystal at rev-vdW-DF2's lattice (a = 5.657, b = 3.626, c = 5.967 Å), and is 8.2 Å thick, with its lowest 50% of atoms held and Si outermost. In rev-vdW-DF2 it had the lowest surface energy of 37 endings of 9 low-index faces that aren't polar, each in its smallest cell, at chemical potentials midway between those of the film's equilibria with its two neighbouring solids. In rev-vdW-DF2's tests of this slab with Cl, CO and an adatom, a finer k-mesh than the energies' moved an energy of adsorption by up to 0.02 eV (1.4%), and more held layers by 0.11 eV (9.7%), where the percentages are of those energies' mean size.", "method": "Plane-wave PAW DFT in our DFT code. rev-vdW-DF2 made the structures and vibrations, from starts that learned potentials proposed, and r²SCAN+rVV10, optB88-vdW and RPBE are single points on those structures. optB88-vdW is close kin to rev-vdW-DF2, so their agreement shows little. RPBE has no dispersion, so it binds large fragments too weakly, to the slab and to each other. A star marks what is adsorbed. Energies are electronic, with no zero-point energy unless they say so. PET-MAD ran with D3 dispersion. The slab is Pt48Si48, with its lowest 48 atoms held, in a cell of 1.58 nm² by 27.5 Å, with a dipole correction. Its k-mesh is 2×2 shifted for structures and 2×2 shifted for energies, which are extrapolated from a Gaussian smearing of 0.2 eV. Each energy had a search for lower electronic states. rev-vdW-DF2's also tested for a magnet, and the other methods have spin only where it found one. In a bond or a structure the slab's atoms are marked (s) and the layer's (l), and z is from the slab's highest atom under the layer alone. Atoms count as bonded within 1.22 times the sum of their covalent radii plus 0.1 Å, and hollows of different stacking aren't told apart. Wavenumbers are with the slab held still, so by the reduced mass the stretch of a bond to one of its atoms is too low, by up to about half where that atom is much the lighter. The layer is held still too, so the stretch of a heavy atom's bond to one of its light atoms can be several times too low. The layer's copies are spectators, and whatever the equation names is added to them. Every structure has that same count, which stay whole on the slab but are arranged anew, and its energy is taken against the layer alone, as its own search arranged it, which needn't be the lowest way. What is added can squeeze the spectators into the rest of a small cell, which can cost more than on a wide face at this coverage. Only a metal atom that is added, bare or in a complex, may bond to spectators, and not if one of its ligands is their like. Any other bond to one counts as another species, and so as another step. Whether such a layer would form, or last at a process's temperature, isn't tested here.", "the_layer_alone_in_rev-vdW-DF2": {"copies_by_their_bonds": {"I to 1 Si": 8, "I to 2 Pt and 1 Si": 2}}, "known_errors": ["Against 9 binding energies of H, O and small molecules on Ru, Rh and Ir, derived from measurements, the mean absolute error was 0.33 eV (29% of the mean size) in rev-vdW-DF2, 0.49 (43%) in r²SCAN+rVV10, 0.33 (29%) in optB88-vdW and 0.29 (25%) in RPBE. In rev-vdW-DF2, all of them were too strong. RPBE's error is mostly that of NH₃ and two alkanes, which it binds too weakly or not at all. In rev-vdW-DF2, 7 differences between them of over 0.2 eV (0.61 on average) were 25% off, and 100% had the right sign. So rev-vdW-DF2 missed our pass mark (0.2 eV and 25%, with differences under 50% off and 85% right in sign). Trends between faces are barely tested. No measured case had a halogen, a precursor or a large ligand, or was on Mo or a compound.", "That check is of clean faces. Among spectators only two values were checked, water's binding among O on Ru and CO's barrier to burning among O on Rh (with 0.44 of a layer, against the measured 0.5), and the mean absolute error was 0.18 eV (20% of the mean size) in rev-vdW-DF2, 0.33 (37%) in r²SCAN+rVV10, 0.18 (21%) in optB88-vdW and 0.27 (30%) in RPBE. These are too few for a pass.", "A lower arrangement may exist. A fragment that is no step's reactant has seldom had such a start.", "Of 161 random states and tops on covered faces, a search twice as long from another seed found one lower by over 0.1 eV for 29 (18%), by 1.12 eV at most, and only a higher one for 25. It found one for 1 of the 2 that had none.", "In 14 random cases with no spin in the narrower cells, VASP's r²SCAN+rVV10 gave the saddles' heights over their two ends within 0.008 eV of this program's on average (1.0% of their mean size), and 0.04 eV at worst."], "search": "The learned potential PET-MAD relaxed 112 starts, and then 64 changes to the lowest. The starts brought the free molecule down onto the layer or into a hole in it, or took its poses from the clean face, so a lower form may lie behind a barrier. Another learned potential relaxed the lowest again. DFT relaxed 5 of the proposed structures.", "reaction": "SiH2I2(g) → SiH2I2*", "its_energy_eV": {"covered": {"rev-vdW-DF2": -0.42, "r²SCAN+rVV10": -0.52, "optB88-vdW": -0.52, "RPBE": 0.34, "range": "0.86 eV, 191% of their mean size (0.10 eV without RPBE)", "signs": "differ, but only by RPBE's"}, "clean": {"rev-vdW-DF2": -0.58, "r²SCAN+rVV10": -0.65, "optB88-vdW": -0.67, "RPBE": 0.29}}, "rise_from_the_clean_face_eV": {"rev-vdW-DF2": 0.15, "r²SCAN+rVV10": 0.12, "optB88-vdW": 0.15, "RPBE": 0.05, "range": "0.10 eV, 85% of their mean size (0.03 eV without RPBE)", "signs": "agree"}, "in_rev-vdW-DF2": {"bonded": "it lies clear of the slab", "bonded_on_the_clean_face": "I to 1 Si", "bonds_to_the_slab_Å": "none, and the nearest contact is 4.07 Å", "own_bonds_Å": {"I1–Si2": 2.46, "Si2–H3": 1.48, "Si2–H4": 1.49, "Si2–I5": 2.46}, "bader_charge_e": -0.0, "bader_charges_e": {"I1": -0.51, "Si2": 2.27, "H3": -0.62, "H4": -0.62, "I5": -0.51}, "work_function_eV": {"the_layer_alone": 4.95, "with_it": 5.07}, "wavenumbers_cm-1": "12 17 19 26 32 80 114 308 366 509 636 742 863 2174 2213", "to_the_nearest_spectators_Å": ["Si2–I(l) 3.84", "Si2–I(l) 3.97", "Si2–I(l) 4.06"], "structure_Å": "I1 0.00 0.00 5.40; Si2 -1.69 -1.48 4.39; H3 -1.54 -1.42 2.92; H4 -3.03 -1.04 4.86; I5 -1.34 -3.80 5.14; I(l) -4.36 -3.08 2.13; I(l) 1.44 -2.19 2.05; I(l) -3.95 0.79 1.88"}, "notes": ["SiH2I2* is bound differently on the clean face (I to 1 Si), so the two faces' values are of unlike states."], "notes_on_the_results": {"doubts": ["SiH2I2*, with the layer, moves an atom of the slab by about 0.81 Å, so it doesn't simply lie on the face as that was cut."]}, "run_times": ["a search for a fragment's layers with the learned potential PET-MAD (116 atoms): 3,617 s on 16 vCPUs (AMD EPYC).", "anneals by molecular dynamics, and relaxations with a learned potential, and not DFT (106 atoms): 83 s on one shared H100.", "relaxations with a learned potential, and not DFT, 2 runs (106 to 111 atoms): 2 s each on one shared H100.", "rev-vdW-DF2 relaxation of a slab in our DFT code, 10 runs (106 to 111 atoms): 125 to 533 s each on 16 vCPUs (AMD EPYC, Intel Xeon).", "rev-vdW-DF2 single point on a slab in our DFT code, with a search for lower electronic states, 4 runs (106 to 111 atoms): 45 to 988 s each on 16 vCPUs (AMD EPYC, Intel Xeon).", "a search for a fragment's poses with the learned potential PET-MAD (101 atoms): 768 s on 16 vCPUs (AMD EPYC).", "a search for a fragment's poses among spectators with the learned potential PET-MAD (111 atoms): 706 s on 16 vCPUs (AMD EPYC).", "r²SCAN+rVV10 single point on a slab in our DFT code, with a search for lower electronic states, 2 runs (106 to 111 atoms): 204 to 259 s each on 16 vCPUs (Intel Xeon).", "optB88-vdW single point on a slab in our DFT code, with a search for lower electronic states, 2 runs (106 to 111 atoms): 50 to 79 s each on 16 vCPUs (AMD EPYC, Intel Xeon).", "RPBE single point on a slab in our DFT code, with a search for lower electronic states, 2 runs (106 to 111 atoms): 42 to 168 s each on 16 vCPUs (AMD EPYC, Intel Xeon).", "rev-vdW-DF2 force constants of an adsorbate by finite differences in our DFT code (111 atoms): 1,082 s on 16 vCPUs (Intel Xeon)."]}